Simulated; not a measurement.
{"material": "amorphous La₅₁Zr₄₂Ge₇ oxide", "nominal_atomic_percent": {"Ge": 2.55, "La": 18.58, "O": 63.57, "Zr": 15.3}, "how_its_cells_were_made": "The learned potential PET-MAD-S 1.6 cooled 6 melts of about 99 atoms (starting temperature 3900 to 4300 K) at 87 to 280 K/ps, with its pressure corrected to DFT's, to 45% of their starting temperature, and then to 300 K in a few ps. VASP, in r²SCAN+rVV10 without spin, then relaxed each glass's atoms and volume at 0 K. Springs kept the hot anions from pairing. So fast a quench leaves more disorder than a real glass has, and the composition may really crystallise or unmix.", "cell": "Number 6 of 6. One cell's values scatter about the glass's.", "atoms_in_the_cell": {"Ge": 2, "La": 18, "O": 61, "Zr": 15}, "structure": {"method": "A learned potential's quench, last relaxed in r²SCAN+rVV10 by our DFT code.", "cubic_cell_side_angstrom": 11.143, "positions_angstrom": {"Ge": [[4.83, 8.98, 9.5], [9.18, 5.6, 5.93]], "La": [[10.05, 3.75, 8.73], [1.71, 5.13, 5.98], [10.64, 7.53, 3.5], [7.51, 2.28, 6.12], [8.79, 11.13, 9.62], [3.55, 8.35, 6.45], [7.98, 7.51, 8.63], [2.1, 6.4, 9.56], [4.26, 0.58, 0.98], [3.77, 7.15, 3.02], [0.11, 0.89, 6.59], [10.79, 8.51, 6.93], [9.19, 10.75, 3.54], [5.27, 4.96, 6.77], [1.91, 10.82, 9.66], [1.81, 10.36, 3.45], [10.34, 3.17, 3.91], [7.44, 7.55, 1.08]], "O": [[3.77, 6.18, 5.37], [1.96, 0.13, 1.15], [4.09, 9.85, 2.53], [3.27, 2.87, 1.52], [3.93, 7.65, 8.8], [8.51, 9.65, 7.73], [9.23, 0.87, 1.35], [10.31, 7.01, 1.25], [7.3, 9.98, 4.92], [5.56, 3.5, 4.76], [10.97, 9.57, 2.17], [2.28, 1.2, 7.69], [3.91, 1.15, 3.77], [0.21, 5.06, 10.72], [0.97, 3.6, 7.82], [9.83, 1.57, 8.25], [1.81, 7.96, 3.93], [6.23, 6.75, 3.15], [1.01, 2.31, 10.84], [5.26, 3.54, 10.16], [9.31, 3.8, 6.25], [4.54, 4.87, 2.8], [8.03, 2.92, 3.3], [7.23, 3.24, 8.46], [9.0, 8.85, 10.59], [9.06, 7.45, 5.49], [2.66, 2.87, 5.43], [2.81, 4.19, 10.39], [5.56, 0.46, 5.77], [9.69, 6.04, 7.61], [7.46, 5.51, 5.23], [8.47, 6.0, 10.49], [8.47, 3.44, 11.08], [6.46, 8.03, 6.73], [10.65, 5.48, 4.84], [10.87, 9.84, 5.03], [10.74, 3.47, 1.64], [5.11, 8.71, 4.61], [1.73, 4.16, 3.22], [8.32, 8.47, 3.06], [3.25, 4.84, 7.86], [6.41, 8.66, 10.11], [1.1, 8.42, 10.19], [0.25, 1.15, 3.2], [3.82, 1.39, 9.85], [6.51, 5.8, 8.51], [4.6, 2.51, 7.51], [7.02, 0.66, 8.0], [2.8, 10.55, 5.66], [3.87, 9.81, 10.67], [6.08, 3.38, 1.59], [1.55, 7.17, 7.18], [5.87, 5.86, 0.29], [2.78, 5.83, 1.04], [8.38, 5.42, 2.29], [6.66, 1.06, 10.85], [0.32, 10.32, 7.99], [9.31, 1.26, 5.21], [6.57, 0.4, 2.5], [4.87, 10.01, 8.0], [10.91, 10.85, 10.76]], "Zr": [[2.79, 3.02, 8.7], [3.54, 3.23, 3.56], [9.63, 5.04, 0.76], [10.78, 8.82, 0.29], [5.74, 1.78, 9.15], [6.96, 4.61, 10.02], [6.69, 10.09, 6.88], [7.12, 7.8, 4.66], [6.63, 4.59, 3.27], [0.17, 1.12, 1.09], [3.64, 1.2, 6.1], [5.39, 10.65, 3.89], [1.5, 4.05, 0.93], [4.43, 4.51, 0.67], [7.54, 1.97, 1.43]]}}, "density": {"method": "The volume that VASP's r²SCAN+rVV10 gave after the learned potential's quench.", "known_error": "It was 4% from the measured density (root mean square) in 45 oxide glasses and dense films.", "g_per_cm3": 5.99}, "thermal_conductivity": {"method": "Calculated by the harmonic theory of Allen and Feldman, in r²SCAN+rVV10 without spin, by our plane-wave PAW DFT code. That relaxed the cell's atoms again at its volume, to 0.003 eV/Å, and found its force constants by perturbation theory, at 500 eV and Γ. They were interpolated to 4×4×4 wavevectors, with the long-ranged forces of the Born charges. A mode's diffusivity sums its couplings to the others by the heat flux, and we gave that sum's delta function a Gaussian's standard deviation of 1 meV, which is four spacings of the lower half of the modes. The modes have Bose–Einstein statistics, and the structure is frozen at every temperature. Anharmonicity, the long free paths of sound waves, any electrons' heat and a film's interfaces are left out.", "known_error": "It usually reads low, and it failed its check on films. For about 55 bulk oxide glasses at room temperature, it gave a median 0.8 of the measured value, and 0.65 to 1.1 for eight in ten. About a quarter of those were measured as diffusivities, which we multiplied by our own heat capacities. For 19 oxide and nitride films the median was 0.8 too, but that range was 0.5 to 1.6, and it predicted the changes between one laboratory's films no better than assuming none. In–Zn and In–Ga–Zn oxides read 0.45 to 0.75, and no oxide of Hf or Zr could be checked. Other temperatures are nearly unchecked, and the cold values can be much lower still, as Si₃N₄'s was at 100 K.", "cautions": ["Some of these results are doubtful; see the notes after them."], "at_300_k_w_per_m_k": 0.808, "along_x_y_and_z_at_300_k_w_per_m_k": [0.832, 0.798, 0.795], "by_temperature_w_per_m_k": {"100 K": 0.432, "150 K": 0.586, "200 K": 0.691, "250 K": 0.761, "300 K": 0.808, "400 K": 0.864, "500 K": 0.894, "600 K": 0.911}, "notes_on_the_results": {"cautions": ["In this cell, the Bragg reflections are near or over our limit for a glass, so there may be some crystalline order."]}}, "dielectric_response": {"method": "Perturbation theory in r²SCAN+rVV10 by our DFT code, on a shifted 2×2×2 mesh, with the ions' part from the harmonic modes at Γ. One soft mode can dominate that part in a cell.", "known_error": "These weren't themselves checked against measurements. In 356 oxide cells both constants were a median 2% above those of a method in VASP, whose static constant erred by about 25% against measured oxides. That one was 1.6 to 1.8 times too high for five of nine films with much La or Zr, and only 0.4 to 0.6 of the four highest measured constants, those of Nb₂O₅, SrTa₂O₆, LaLuO₃ and a bismuth borate.", "electronic_dielectric_constant": 4.41, "static_dielectric_constant": 26.5, "mean_born_charges_e": {"Ge": 3.49, "La": 4.21, "O": -2.56, "Zr": 4.9}}, "notes_on_the_results": {"remarks": ["1 of the 6 melts showed Bragg peaks at first, and ended amorphous only when cooled again, faster."]}, "run_times": ["r²SCAN+rVV10 relaxation, perturbation theory with a field and Allen–Feldman sums in our DFT code (96 atoms): 642 s on 16 vCPUs (AMD EPYC)."]}